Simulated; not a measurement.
{"material": "amorphous As₅₀Sn₁₅Sb₅Se₃₀", "nominal_atomic_percent": {"As": 50.0, "Sb": 5.0, "Se": 30.0, "Sn": 15.0}, "how_its_cells_were_made": "A learned potential (a NEP) cooled 6 melts of about 100 atoms (starting temperature 1200 K) at 0.7 K/ps, under 0.3 GPa, and another, PET-MAD, annealed them. VASP, in r²SCAN+rVV10 without spin, then relaxed each glass's atoms and volume at 0 K. The melts were cooled under a load, which was chosen to bring six trial glasses near their measured densities. So fast a quench leaves more disorder than a real glass has, and the composition may really crystallise or unmix.", "cell": "Number 2 of 6. One cell's values scatter about the glass's.", "atoms_in_the_cell": {"As": 51, "Sb": 5, "Se": 31, "Sn": 15}, "structure": {"method": "A learned potential's quench, last relaxed in r²SCAN+rVV10 by our DFT code.", "cubic_cell_side_angstrom": 14.011, "positions_angstrom": {"As": [[11.09, 4.08, 14.0], [13.3, 1.65, 10.54], [13.53, 13.17, 10.42], [7.11, 4.99, 3.76], [9.94, 3.41, 11.89], [8.19, 2.86, 1.39], [3.84, 2.55, 11.37], [8.89, 8.99, 8.34], [5.98, 3.14, 2.55], [0.76, 1.09, 6.92], [11.26, 1.28, 11.95], [9.14, 11.01, 11.72], [12.64, 1.19, 8.16], [12.04, 6.36, 10.63], [8.44, 0.74, 2.61], [4.98, 12.89, 9.32], [1.93, 13.18, 10.18], [5.59, 13.54, 3.86], [13.75, 6.63, 0.25], [12.9, 5.02, 12.61], [13.19, 4.9, 3.42], [9.8, 6.07, 0.68], [9.02, 6.85, 12.44], [5.1, 11.36, 12.42], [6.77, 7.58, 6.03], [7.86, 2.43, 12.93], [10.5, 9.85, 10.0], [13.98, 8.55, 12.68], [5.12, 10.11, 3.8], [12.16, 7.2, 3.74], [6.79, 1.61, 4.38], [7.5, 7.37, 9.6], [1.09, 3.51, 6.35], [7.23, 12.05, 8.63], [4.52, 3.29, 13.63], [6.48, 5.1, 6.18], [6.51, 4.54, 12.72], [4.51, 0.51, 7.56], [5.64, 4.11, 10.42], [3.84, 13.06, 5.62], [7.05, 9.76, 11.54], [10.22, 0.22, 9.91], [4.92, 7.72, 4.4], [7.37, 12.23, 5.09], [2.25, 9.46, 12.96], [2.39, 1.16, 8.77], [5.35, 11.11, 6.06], [8.24, 13.02, 10.67], [11.01, 8.24, 11.86], [11.64, 7.63, 1.26], [0.33, 7.35, 10.54]], "Sb": [[13.93, 9.12, 6.58], [11.02, 1.46, 3.33], [10.59, 7.05, 7.49], [4.13, 7.97, 0.15], [2.46, 10.18, 3.75]], "Se": [[1.95, 1.26, 13.43], [0.3, 11.69, 6.65], [2.81, 4.96, 0.09], [3.32, 9.33, 10.83], [11.03, 10.01, 6.29], [4.11, 6.01, 10.6], [9.3, 10.17, 2.44], [9.91, 7.0, 4.79], [0.61, 4.71, 8.33], [0.99, 6.13, 4.31], [2.47, 8.06, 2.16], [9.82, 13.34, 0.16], [2.01, 2.41, 3.19], [11.02, 13.5, 5.04], [8.97, 2.03, 9.05], [2.34, 12.53, 1.87], [5.61, 7.95, 8.11], [12.83, 0.58, 1.55], [13.12, 10.94, 2.55], [5.1, 10.41, 0.62], [7.62, 8.51, 13.52], [12.91, 3.32, 5.29], [2.57, 8.79, 6.12], [4.1, 4.64, 6.15], [8.75, 5.52, 8.55], [7.86, 13.67, 6.99], [5.69, 13.59, 13.4], [13.95, 9.41, 9.22], [6.55, 7.03, 2.68], [9.39, 2.87, 5.62], [13.56, 12.15, 12.57]], "Sn": [[11.92, 12.37, 7.92], [11.05, 11.12, 4.01], [2.68, 11.0, 8.7], [0.38, 2.82, 1.02], [6.06, 0.86, 11.04], [3.72, 0.91, 1.54], [9.84, 4.54, 3.6], [10.98, 3.45, 7.73], [11.1, 10.94, 0.31], [2.93, 6.41, 7.97], [3.2, 4.92, 3.26], [2.22, 12.51, 13.07], [7.65, 12.34, 1.33], [1.91, 4.56, 11.34], [0.27, 13.32, 3.5]]}}, "density": {"method": "The volume that VASP's r²SCAN+rVV10 gave after the learned potential's quench.", "known_error": "It was about 4% under the measured density in 32 chalcogenide glasses and films.", "g_per_cm3": 5.23}, "thermal_conductivity": {"method": "Calculated by the harmonic theory of Allen and Feldman, in r²SCAN+rVV10 without spin, by our plane-wave PAW DFT code. That relaxed the cell's atoms again at its volume, to 0.003 eV/Å, and found its force constants by perturbation theory, at 300 eV and Γ. They were interpolated to 4×4×4 wavevectors, with the long-ranged forces of the Born charges. A mode's diffusivity sums its couplings to the others by the heat flux, and we gave that sum's delta function a Gaussian's standard deviation of 0.38 meV, which is four spacings of the lower half of the modes. The modes have Bose–Einstein statistics, and the structure is frozen at every temperature. Anharmonicity, the long free paths of sound waves, any electrons' heat and a film's interfaces are left out.", "known_error": "It usually reads low, and it failed its check on changes. For about 35 chalcogenide glasses and films at room temperature, it gave a median of about 0.75 of the measured value, and 0.6 to 1.15 for eight in ten. Most bulk selenides read about 0.7, as did Ge₂Sb₂Te₅, the best-measured film, while one laboratory's films and two Te-rich glasses mostly read high. It followed the changes among bulk Ge–Ga–Se glasses, but among like tellurides it did worse than assuming none. Other temperatures are unchecked, and many such glasses soften or crystallise below 600 K.", "at_300_k_w_per_m_k": 0.191, "along_x_y_and_z_at_300_k_w_per_m_k": [0.192, 0.189, 0.193], "by_temperature_w_per_m_k": {"100 K": 0.172, "150 K": 0.183, "200 K": 0.188, "250 K": 0.19, "300 K": 0.191, "400 K": 0.193, "500 K": 0.193, "600 K": 0.194}}, "dielectric_response": {"method": "Perturbation theory in r²SCAN+rVV10 by our DFT code, on one shifted k-point, with the ions' part from the harmonic modes at Γ. One soft mode can dominate that part in a cell.", "known_error": "These weren't checked against measurements, and defect levels in a quenched cell's gap can inflate them. In 99 chalcogenide cells the electronic constant was a median 6% above that of a method in VASP, and the static one 9%. In this cell, the program warned that the k-points may be too few for this response.", "electronic_dielectric_constant": 16.5, "static_dielectric_constant": 30.9, "mean_born_charges_e": {"As": 0.21, "Sb": 3.32, "Se": -2.41, "Sn": 3.18}}, "run_times": ["r²SCAN+rVV10 relaxation, perturbation theory with a field and Allen–Feldman sums in our DFT code (102 atoms): 1,115 s on 16 vCPUs (AMD EPYC)."]}